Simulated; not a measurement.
{"formula": "C12H9ClMnN8", "space_group": "P-1", "property": "magnetocrystalline anisotropy and orbital moments", "method": {"name": "r²SCAN with spin–orbit coupling, in the projected form, by second variation", "program": "dft", "known_error": "On insulators with first-row d³ or high-spin d⁵ ions in our tests, it missed the measured anisotropy by up to 0.35 meV per magnetic atom. On eight of those in the DFT code, second variation missed by up to 0.13 meV, which was half of that crystal's measured value, and gave the wrong sign for one with a tiny anisotropy. r²SCAN has no unique form for spins that can tilt. On 60 random magnets with small cells, in the DFT code but with older PAW data and coarser k-meshes, the spin–orbit part in its multicollinear form, which we trust less, differed from the projected form's by a median of 21%, and had the other sign for 6. In the projected form, second variation came within 10% of self-consistent runs for 56 of the 58 of those that had both."}, "notes": ["The anisotropy is for 0 K, and includes the dipolar energy.", "An element's sites are numbered as they come in the structure.", "The remaining notes are on the crystal's structure and ground state.", "r²SCAN makes azides too stable beside N₂. So an azide can seem stable though the real one would release energy by giving off N₂.", "Without a U, the gap in r²SCAN+rVV10 of a compound with moments on an open d shell can be several times too narrow.", "r²SCAN+rVV10 can choose the wrong magnetic order, or give one to a crystal that really has none."], "values": {"anisotropy_constant_MJ_per_m3": 0.016, "anisotropy_energy_meV_per_magnetic_atom": 0.034, "easy_axis": "[0.45 1 0.14]", "hard_axis": "[1 −0.05 0.23]", "direction_is_clear_of_the_known_error": false}, "structure": {"cell": {"a": 7.184, "b": 9.774, "c": 10.199, "alpha": 99.81, "beta": 91.33, "gamma": 104.46}, "sites": [["Mn", "2i", 0.2168, 0.1212, 0.4799], ["C", "2i", 0.0499, 0.3381, 0.1417], ["C", "2i", 0.0351, 0.2408, 0.2296], ["C", "2i", 0.078, 0.8999, 0.8087], ["C", "2i", 0.0495, 0.7062, 0.9827], ["C", "2i", 0.1729, 0.4086, 0.418], ["C", "2i", 0.1813, 0.939, 0.9315], ["C", "2i", 0.1677, 0.8448, 0.0206], ["C", "2i", 0.2711, 0.4499, 0.5501], ["C", "2i", 0.3072, 0.5911, 0.6179], ["C", "2i", 0.405, 0.3795, 0.7262], ["C", "2i", 0.3927, 0.6254, 0.7467], ["C", "2i", 0.4413, 0.5176, 0.8016], ["N", "2i", 0.0475, 0.8962, 0.4136], ["N", "2i", 0.1043, 0.7983, 0.3574], ["N", "2i", 0.1296, 0.2767, 0.3579], ["N", "2i", 0.1582, 0.7031, 0.3032], ["N", "2i", 0.3214, 0.3457, 0.603], ["N", "2i", 0.3815, 0.063, 0.629], ["N", "2i", 0.4133, 0.0807, 0.3317], ["N", "2i", 0.4836, 0.9909, 0.6468], ["H", "2i", 0.1403, 0.4467, 0.1695], ["H", "2i", 0.0883, 0.976, 0.7418], ["H", "2i", 0.0352, 0.6333, 0.0531], ["H", "2i", 0.1358, 0.4938, 0.3747], ["H", "2i", 0.2461, 0.8798, 0.1174], ["H", "2i", 0.269, 0.6718, 0.5694], ["H", "2i", 0.4438, 0.2926, 0.7642], ["H", "2i", 0.49, 0.4599, 0.0986], ["H", "2i", 0.4229, 0.7346, 0.8012], ["Cl", "2i", 0.3304, 0.1117, 0.975]], "relaxed_in": "r²SCAN+rVV10", "starting_structure": "a measured one from the Crystallography Open Database"}, "ground_state": {"method": "r²SCAN+rVV10", "program": "dft", "energy_above_hull_meV_per_atom": 336, "magnetic_order": "antiferromagnetic"}, "notes_on_the_results": {"notes": ["In the calculated order, spins are parallel out to 3.49 Å, and opposed in all of the Mn–Mn pairs at 5.24 Å and in all at 7.18 Å. The real crystal's pattern can be another.", "Spin–orbit coupling is added to the collinear state by second variation. In r²SCAN the spin moments within atomic spheres are Mn ±4.08, N4 ±0.04 μB. Without spin–orbit coupling, and on a rough k-mesh, the gap is about 0.7 eV.", "The easiest direction comes out as [0.45 1 0.14]. Spins along [−0.41 0.06 1] cost 0.0345 meV per magnetic atom more, and along [1 −0.05 0.23], the hardest, 0.0474. The barrier between the first two is K = 0.0162 MJ/m³. K is less than semilocal functionals usually miss by in an insulator, so which direction is easier isn't settled.", "In meV per magnetic atom, the energy along [−0.41 0.06 1] less that along [0.45 1 0.14] is made of +0.0153 from spin–orbit coupling in second variation and +0.0192 from the dipolar fields between the atoms (without a sample's shape). Half the change in each element's spin–orbit energy is Mn +0.0119, C +0.0006, N +0.0028, H +0.0000, Cl +0.0000. That splits what two elements cause together equally between them, and would add up to the first part if second order were exact.", "Orbital moments projected on orthogonalised (Löwdin) atomic orbitals are all under 0.002 μB.", "The dipolar part is summed over the spin density of the run without spin–orbit coupling. It leaves out each atom's field on itself, taking an atom to be all the points that lie nearest to it. With touching spheres as the atoms, it would be +0.0199 meV per magnetic atom, in place of +0.0192.", "In its projected form, r²SCAN sees the spin density only along the direction that is being tested, so a tilt of the spins away from that direction has no exchange field.", "The finest k-mesh has 144 points, with a smearing of 0.05 eV. The directions are compared by their free energies at that smearing. The PAW data and the cutoff, of 561 eV, are the defaults of the DFT code.", "The remaining notes are on the crystal's structure and ground state.", "Its volume ends 8% smaller than in the measured structure from which it began. The calculation leaves out thermal and zero-point expansion."]}, "run_times": {"this_property": ["r²SCAN single point (124 atoms, 18 k-points, spin-polarised): 47 s on 16 vCPUs (Intel Xeon).", "NumPy and SciPy, dipolar sum over the spin density: 68 s on 16 vCPUs (Intel Xeon).", "r²SCAN single point with force-theorem magnetic anisotropy, continued from the converged state, 2 runs (124 atoms, 18 k-points, spin-polarised): 4.1 min and 15 min (144-point k-mesh for the non-self-consistent bands) on 16 vCPUs (Intel Xeon).", "Together these used 5.5 vCPU-hours."]}}